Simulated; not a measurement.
{"formula": "CuInS2", "space_group": "P-4m2", "property": "point defect", "of": {"defect": "Mg on In's site"}, "method": {"name": "r²SCAN supercell at one k-point, searched from several starting structures in PBEsol, corrected for its size, and set against HSE06's band edges, with the energies of the states that are stable or nearly so from a larger supercell of 96 atoms", "program": "VASP 6.6.1, with our DFT code for the band edges and the permittivity, and pydefect 0.10.1 for the correction", "known_error": "Twenty-four acceptors' levels were 0.26 eV from measured ones on average, and mostly too deep; formation energies were 0.5 eV off for Schottky and Frenkel pairs, nearly all in halides, and a like calculation of neutral oxygen vacancies was 0.8 eV off; those tests had no larger supercell, with which 21 acceptors' error fell from 0.22 to 0.16 eV."}, "notes": ["Only the nearest neighbours are listed, so longer bonds may be left out.", "The remaining notes are on the crystal's structure and ground state.", "r²SCAN puts Cu's and Ag's filled d levels too high, so such a compound's gap is typically 0.6 to 1.1 eV too narrow, and can close."], "caution": "Some of these results are doubtful; see the notes after them.", "structure": {"cell": {"a": 3.932, "c": 5.49}, "sites": [["Cu", "1a", 0, 0, 0], ["In", "1c", 0.5, 0.5, 0.5], ["S", "2g", 0, 0.5, 0.2222]], "relaxed_in": "r²SCAN", "starting_structure": "a calculated one from the Open Quantum Materials Database"}, "values": {"host_band_gap_eV": 1.12, "stable_charges": [0, -1], "transition_levels": [{"charges": "0/-1", "above_valence_band_eV": 0.06, "below_conduction_band_eV": 1.06, "kind": "shallow acceptor"}], "formation_energy_with_fermi_level_at_valence_band_top_eV": {"0": 0.82, "-1": 0.88}, "formation_energy_with_fermi_level_in_mid_gap_eV": 0.31, "growth_for_these_energies": {"favours_the_defect": "most", "chemical_potentials_from_elements_at_0_K_eV": {"Mg": -2.74, "In": -1.29}, "in_equilibrium_with": ["solid Cu₂InS₃ from Alexandria", "solid MgS from the Materials Project"]}}, "ground_state": {"method": "r²SCAN", "program": "our DFT code", "energy_above_hull_meV_per_atom": 0, "magnetic_order": "none"}, "notes_on_the_results": {"notes": ["Charges from +1 to −1 were calculated, in a supercell of 48 atoms whose images lie 10.4 Å apart. There, at one mean-value k-point, away from Γ, VASP relaxed eleven defect structures with PBEsol, and then, with r²SCAN, the best at each charge that the defect held. A relaxation stops, often at its first step in the second functional, once it is predicted to gain under 4 meV more in the first or 8 meV in the second, and that gain is counted. One that runs out of steps may have up to 50 meV left. The size correction (after Kumagai and Oba) uses a static permittivity of 11.7 to 12.3 by axis. Across a direct gap of only 0.32 eV that permittivity may be too large, and so the correction too small.", "Aligned by the mean electrostatic potential, HSE06's valence-band top lies 0.68 eV below r²SCAN's, and its conduction-band bottom 0.10 eV above r²SCAN's, whose gap is 0.34 eV with the supercell's settings. Unless it is said below, a deep level stays put while those edges move, so its depth changes by that edge's shift.", "With r²SCAN, VASP also relaxed the states that are stable or nearly so in a larger supercell, of 96 atoms whose images lie 13.5 Å apart, and corrected them likewise. That changed their energies by −0.01 eV at −1. The results include those changes, while the structures and any other state's energy are the first cell's. Counting from the valence-band top, the first cell alone gave (0/−1) shallow, about 0.06 eV from the valence-band top by a hydrogen-like model.", "The level (0/−1) is shallow: no deeper state of its hole was found by a search that began in PBEsol, and a hydrogen-like model with a calculated band mass of 0.64 free-electron masses binds it by roughly 0.06 eV.", "At a charge of −1, it has 4 S at 2.43 Å, where In had 4 S at 2.49 Å.", "With the Fermi level at the valence-band top, the formation energy is 1.96 eV at a charge of +1. By these runs that charge is never stable, and in a larger cell the defect may not keep it.", "With the Fermi level less than 0.25 eV below the conduction-band bottom its energy is below zero, so it would form until it had pushed the Fermi level back.", "Another form of this crystal is 1 meV per atom lower, so this one may be unstable to a distortion that this supercell can't hold."]}, "run_times": {"this_property": ["Our DFT code, r²SCAN single point (4 atoms, 96 k-points): 11 s on 4 vCPUs (AMD EPYC 7R43).", "Our DFT code, HSE06 single point with band energies (4 atoms, 245 k-points, bands at 4 k-points): 37 s on 16 vCPUs (AMD EPYC).", "Our DFT code, r²SCAN single point with band energies (4 atoms, 216 k-points, bands at 4 k-points): 7 s on 4 vCPUs (AMD EPYC).", "Our DFT code, r²SCAN DFPT Γ-point phonons, permittivity and Born charges with their ground state (4 atoms, 490 k-points, 5,415-point k-mesh for the density and further k-points of its own for the field's response): 2.0 min on 4 vCPUs (Intel Xeon Platinum 8488C).", "pydefect, finite-size charge corrections, 11 runs: 2 to 3 s each on 4 vCPUs, summing to 24 s.", "Its runs, timed or not, include those on the perfect crystal, and any on an element, but not those behind its hull of competing phases."]}}